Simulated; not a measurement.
{"material": "amorphous SiO₂/largely crystalline HfO₂ with an oxide layer of 50% Sr and 50% Ti", "family": "dipole layers between amorphous silica and largely crystalline hafnia", "design": {"dopant": "Sr", "codopant": "Ti", "share": 50}, "added_cations_1e14_per_cm2": {"Sr": 3.63, "Ti": 3.63}, "method": "Learned potentials made this structure. NEP89 quenched the two films, and PET-MAD relaxed them, and then, with every mass set to 25 u, melted the middle of the stack at 5000 K, held it at 3200 K for 4.5 ps, cooled it to 1400 K in 9 ps and then to 100 K, and relaxed it. r²SCAN at 500 eV (PAW, Γ point, dipole correction) then relaxed it for up to 12 steps, towards 0.12 eV/Å. Atoms tagged 0 stayed where the potentials put them, and those tagged 2 moved as one body. The undoped stacks' and crystalline oxides' values were calculated beforehand in the DFT code, with the same PAW files. A threshold shift is the vacuum step of a blank, which is the same stack with a layer of HfO₂, less this stack's.", "check_against_measurements": "This method missed its check: for six elements, differences between mean shifts were 0.32 V off, where 0.25 was allowed and predicting no change gives 0.44. That supports a large change's direction, and not its size. The other quantities are unchecked. Measured with Sr alone, in other stacks: the most negative of five caps of unknown dose (Kirsch et al., Applied Physics Letters, 2008), whose shifts were 0.25 to 0.6 V in size (Sivasubramani et al., VLSI Symposium 2007). Measured with Ti alone, in other stacks: about +0.25 V for 1 nm of its oxide (Maeng et al., Applied Physics Letters 96, 082905, 2010).", "limits": "There is no silicon channel, gate metal or fixed charge, and the layer was put at the interface by hand. The potentials have no explicit long-range electrostatics. PET-MAD's energies favour large dipoles more than r²SCAN's do, so it probably exaggerates differences between layers. The slab's free faces can set its gap. The melt's height is fixed by an assumed volume for each oxide, which the added thickness mostly repeats.", "note": "This is one small glass. Its step scatters from glass to glass by 0.6 to 1.2 V, depending on the layer, so only the mean of many is a prediction. A state's shares are as the DFT code divides it among the atoms, and another division would give other shares.", "zero_of_the_shifts": "The blank only adds HfO₂ to HfO₂, which should shift nothing, yet its vacuum step lies 0.26 ± 0.05 V from that of the stack with no layer, for an unknown cause. So the zero of these shifts is unsure by about that much, and those from the blank were mostly more negative than the measured ones.", "threshold_shift_of_all_cells_V": {"mean": -0.597, "standard_error": 0.075, "cells": 128, "mean_from_the_stack_with_no_layer": -0.332}, "r2SCAN": {"vacuum_step_hafnia_less_silica_eV": 0.371, "slab_gap_eV": 2.779, "highest_filled_state_shares": {"O": 0.94, "Si": 0.0, "Hf": 0.06, "Sr": 0.0, "Ti": 0.0}, "lowest_empty_state_shares": {"O": 0.19, "Si": 0.0, "Hf": 0.02, "Sr": 0.0, "Ti": 0.79}, "threshold_shift_V": -1.998, "largest_force_left_eV_per_angstrom": 0.101, "dopants": {"Sr": {"effective_coordination_number": 3.63, "oxygen_bond_angstrom": 2.437, "share_of_its_oxygens_on_Si": 0.17, "share_of_its_oxygens_on_Hf": 0.67}, "Ti": {"effective_coordination_number": 4.39, "oxygen_bond_angstrom": 1.878, "share_of_its_oxygens_on_Si": 0.2, "share_of_its_oxygens_on_Hf": 0.6}}, "Si_O_Si_bridges": 46, "oxygens_on_one_Si": 4, "O_O_bonds": 0}, "structure_from_the_learned_potentials": {"cell_angstrom": [10.5, 10.5, 29.0], "elements": "O O O Si O Si Si Si O O O O O O Si O Si Si O O O O O O Si O Si O O Si Si Si O Si O O O Si Si O O O O O O O O Si O O O Si O Si O O O O O O Si O Si O Si O Si O Si O Si O O O O O O O Hf O O O O O O Hf Hf Hf O Hf O Hf O O Hf O O O O O O O O O O Hf O O Hf O O O O Hf O Hf Hf O O O O Hf O Hf O O Hf O O O Hf Hf O O Hf Hf Hf Hf O Hf Hf O O Hf O Sr Ti O Ti O Sr O O O O O O Ti Ti O Sr O O Sr", "tags": "10100011111111100111100011000101010111110011101110101110000000100111000011211211212212221111122212121121122211221111222221211221111121222221222111111111111111111111", "positions_angstrom": [[5.536, 7.916, 11.432], [4.009, 0.845, 5.755], [1.391, 2.559, 12.252], [4.506, 9.771, 5.87], [3.148, 3.468, 6.222], [2.521, 4.906, 6.819], [3.321, 5.086, 9.802], [9.334, 2.881, 9.244], [5.084, 0.119, 12.312], [10.048, 5.996, 11.027], [9.34, 2.309, 12.679], [9.642, 9.346, 12.933], [1.104, 7.831, 9.726], [8.233, 7.287, 12.366], [5.247, 1.8, 12.217], [4.399, 2.02, 8.115], [7.486, 9.611, 6.061], [3.866, 2.136, 9.667], [4.338, 2.652, 13.174], [2.659, 1.16, 10.182], [7.377, 9.741, 11.862], [7.993, 0.663, 5.92], [10.472, 0.589, 6.304], [8.596, 8.468, 5.647], [5.855, 9.547, 11.357], [7.327, 6.125, 10.324], [9.773, 7.464, 6.203], [3.448, 8.718, 5.159], [9.188, 4.302, 8.332], [1.28, 1.529, 10.981], [3.411, 1.947, 6.818], [8.479, 5.958, 11.474], [0.634, 7.739, 5.313], [0.219, 2.883, 13.346], [2.069, 1.305, 7.476], [0.988, 0.059, 11.681], [1.177, 9.453, 14.322], [8.64, 8.766, 11.818], [0.986, 6.831, 10.979], [8.203, 3.004, 10.386], [2.666, 6.396, 6.111], [0.243, 10.16, 8.7], [9.215, 8.694, 10.284], [3.16, 3.531, 10.052], [8.14, 2.362, 15.704], [9.349, 5.873, 6.13], [5.746, 9.875, 9.779], [0.788, 9.36, 12.77], [1.208, 7.861, 12.219], [8.902, 1.745, 8.198], [5.162, 2.031, 10.608], [9.834, 4.478, 6.844], [4.728, 5.605, 10.464], [8.079, 3.018, 11.991], [0.206, 2.306, 9.97], [1.863, 9.152, 6.999], [10.144, 7.732, 7.78], [6.03, 9.548, 5.288], [9.42, 3.087, 6.038], [0.948, 4.583, 6.993], [9.185, 1.55, 6.598], [3.348, 5.159, 8.176], [5.834, 6.763, 10.264], [7.209, 9.273, 7.624], [2.166, 7.961, 5.884], [6.8, 2.243, 12.572], [10.365, 8.637, 9.102], [7.986, 4.644, 12.331], [1.078, 0.036, 7.36], [4.611, 9.432, 7.468], [5.838, 8.989, 8.422], [5.655, 7.423, 8.811], [3.182, 4.245, 19.927], [0.874, 6.002, 18.208], [1.761, 4.334, 23.789], [9.689, 0.343, 16.605], [6.351, 5.445, 17.746], [4.2, 0.825, 23.839], [10.144, 0.352, 18.67], [8.221, 3.508, 18.357], [1.796, 2.587, 21.832], [3.19, 2.732, 17.824], [1.76, 0.834, 23.785], [7.013, 7.828, 23.79], [9.106, 9.2, 19.258], [5.638, 4.328, 22.316], [0.39, 4.331, 22.313], [8.306, 6.077, 23.413], [0.277, 2.327, 18.04], [7.086, 2.449, 19.736], [7.638, 5.239, 15.179], [2.199, 6.132, 19.748], [5.941, 4.38, 20.085], [4.203, 4.327, 23.84], [5.637, 0.826, 22.317], [9.451, 0.83, 23.841], [0.294, 8.201, 16.766], [1.798, 9.579, 21.831], [3.265, 1.002, 19.757], [9.454, 4.329, 23.839], [7.455, 7.748, 18.14], [8.416, 1.013, 19.627], [9.769, 2.582, 22.023], [1.25, 9.676, 18.405], [5.133, 3.941, 15.899], [8.304, 9.577, 23.415], [9.774, 9.582, 22.026], [4.521, 2.577, 22.026], [7.128, 9.605, 19.523], [0.56, 4.146, 20.089], [7.048, 6.08, 21.83], [9.772, 6.079, 22.02], [0.598, 7.627, 20.176], [4.428, 4.308, 18.312], [6.111, 7.905, 20.228], [10.023, 4.466, 18.355], [8.303, 2.579, 23.416], [4.523, 9.576, 22.023], [7.049, 9.573, 21.832], [7.012, 4.331, 23.786], [1.762, 7.828, 23.783], [4.65, 0.792, 18.084], [1.799, 6.076, 21.827], [9.912, 7.491, 18.508], [3.229, 7.715, 20.136], [4.523, 6.077, 22.023], [0.387, 0.832, 22.316], [5.879, 0.812, 20.149], [0.563, 2.008, 14.691], [0.705, 0.962, 20.262], [2.555, 9.552, 19.847], [1.973, 2.552, 19.623], [9.454, 7.827, 23.836], [6.519, 10.394, 17.825], [0.39, 7.828, 22.311], [5.641, 7.826, 22.316], [3.054, 6.076, 23.412], [3.053, 2.578, 23.414], [4.203, 7.826, 23.84], [6.949, 6.194, 19.598], [3.054, 9.575, 23.414], [7.046, 2.577, 21.833], [7.01, 0.828, 23.786], [6.975, 3.785, 16.643], [5.873, 2.619, 18.066], [3.199, 2.343, 15.285], [10.093, 8.601, 15.258], [8.902, 5.914, 19.482], [9.576, 5.366, 15.193], [5.65, 7.272, 15.641], [3.271, 8.059, 16.721], [4.007, 9.454, 18.405], [2.166, 5.775, 10.706], [4.487, 0.604, 16.126], [8.207, 8.448, 15.532], [10.31, 4.025, 16.319], [3.516, 5.994, 18.0], [9.912, 2.096, 16.17], [7.227, 7.048, 16.421], [10.253, 6.907, 14.572], [5.59, 5.231, 13.92], [10.463, 4.406, 13.745], [9.12, 6.092, 16.95], [6.864, 0.053, 15.518]]}, "structure_after_r2SCAN": {"cell_angstrom": [10.5, 10.5, 29.0], "elements": "O O O Si O Si Si Si O O O O O O Si O Si Si O O O O O O Si O Si O O Si Si Si O Si O O O Si Si O O O O O O O O Si O O O Si O Si O O O O O O Si O Si O Si O Si O Si O Si O O O O O O O Hf O O O O O O Hf Hf Hf O Hf O Hf O O Hf O O O O O O O O O O Hf O O Hf O O O O Hf O Hf Hf O O O O Hf O Hf O O Hf O O O Hf Hf O O Hf Hf Hf Hf O Hf Hf O O Hf O Sr Ti O Ti O Sr O O O O O O Ti Ti O Sr O O Sr", "tags": "10100011111111100111100011000101010111110011101110101110000000100111000011211211212212221111122212121121122211221111222221211221111121222221222111111111111111111111", "positions_angstrom": [[5.601, 7.892, 11.431], [4.009, 0.845, 5.755], [1.593, 2.55, 12.085], [4.506, 9.771, 5.87], [3.148, 3.468, 6.222], [2.521, 4.906, 6.819], [3.405, 5.064, 9.802], [9.42, 2.875, 9.223], [5.201, 0.108, 12.294], [10.142, 5.97, 10.979], [9.608, 2.384, 12.786], [9.769, 9.393, 12.873], [1.184, 7.787, 9.633], [8.393, 7.253, 12.422], [5.461, 1.778, 12.24], [4.399, 2.02, 8.115], [7.486, 9.611, 6.061], [3.988, 2.129, 9.693], [4.625, 2.608, 13.27], [2.796, 1.108, 10.11], [7.468, 9.669, 11.832], [7.993, 0.663, 5.92], [10.472, 0.589, 6.304], [8.596, 8.468, 5.647], [5.936, 9.518, 11.354], [7.411, 6.147, 10.363], [9.773, 7.464, 6.203], [3.448, 8.718, 5.159], [9.188, 4.302, 8.332], [1.401, 1.52, 10.852], [3.411, 1.947, 6.818], [8.593, 5.942, 11.481], [0.634, 7.739, 5.313], [0.591, 2.892, 13.313], [2.069, 1.305, 7.476], [1.024, 0.063, 11.501], [1.492, 9.585, 14.102], [8.757, 8.736, 11.828], [1.075, 6.819, 10.924], [8.412, 2.999, 10.456], [2.666, 6.396, 6.111], [0.243, 10.16, 8.7], [9.294, 8.625, 10.282], [3.257, 3.512, 10.06], [8.984, 2.331, 15.827], [9.349, 5.873, 6.13], [5.784, 9.864, 9.779], [0.898, 9.409, 12.636], [1.279, 7.897, 12.108], [8.902, 1.745, 8.198], [5.29, 2.049, 10.629], [9.834, 4.478, 6.844], [4.835, 5.56, 10.397], [8.314, 2.994, 12.063], [0.348, 2.311, 9.823], [1.863, 9.152, 6.999], [10.144, 7.732, 7.78], [6.03, 9.548, 5.288], [9.42, 3.087, 6.038], [0.948, 4.583, 6.993], [9.185, 1.55, 6.598], [3.348, 5.159, 8.176], [5.9, 6.748, 10.261], [7.209, 9.273, 7.624], [2.166, 7.961, 5.884], [7.056, 2.124, 12.545], [10.422, 8.62, 9.098], [8.146, 4.631, 12.37], [1.078, 0.036, 7.36], [4.611, 9.432, 7.468], [5.838, 8.989, 8.422], [5.655, 7.423, 8.811], [4.236, 4.248, 20.094], [1.89, 5.998, 18.261], [2.855, 4.331, 23.896], [10.678, 0.35, 16.686], [7.346, 5.466, 17.888], [5.294, 0.822, 23.946], [11.178, 0.383, 18.741], [9.237, 3.534, 18.423], [2.89, 2.584, 21.939], [4.212, 2.711, 18.011], [2.854, 0.831, 23.892], [8.106, 7.826, 23.896], [10.142, 9.212, 19.31], [6.731, 4.325, 22.422], [1.483, 4.328, 22.42], [9.4, 6.074, 23.52], [1.287, 2.348, 18.075], [8.135, 2.454, 19.844], [8.487, 5.274, 15.312], [3.21, 6.106, 19.844], [7.019, 4.374, 20.212], [5.296, 4.324, 23.946], [6.731, 0.823, 22.423], [10.544, 0.827, 23.948], [1.346, 8.182, 16.765], [2.892, 9.576, 21.938], [4.304, 0.974, 19.912], [10.547, 4.326, 23.946], [8.451, 7.76, 18.288], [9.461, 1.028, 19.684], [10.863, 2.579, 22.13], [2.235, 9.629, 18.484], [6.044, 3.944, 16.06], [9.398, 9.574, 23.522], [10.868, 9.579, 22.132], [5.614, 2.574, 22.133], [8.172, 9.612, 19.63], [1.61, 4.149, 20.159], [8.141, 6.076, 21.937], [10.866, 6.076, 22.127], [1.655, 7.635, 20.259], [5.456, 4.297, 18.489], [7.166, 7.901, 20.345], [11.058, 4.46, 18.419], [9.396, 2.576, 23.523], [5.616, 9.573, 22.13], [8.142, 9.57, 21.939], [8.106, 4.328, 23.893], [2.856, 7.825, 23.89], [5.653, 0.804, 18.231], [2.892, 6.073, 21.934], [10.989, 7.524, 18.577], [4.257, 7.688, 20.15], [5.616, 6.074, 22.13], [1.48, 0.83, 22.423], [6.938, 0.823, 20.255], [1.109, 2.029, 14.596], [1.751, 0.952, 20.342], [3.546, 9.529, 19.94], [3.03, 2.543, 19.771], [10.548, 7.824, 23.942], [7.509, 10.388, 17.939], [1.483, 7.825, 22.418], [6.734, 7.823, 22.423], [4.147, 6.073, 23.518], [4.146, 2.575, 23.521], [5.296, 7.823, 23.946], [8.024, 6.192, 19.74], [4.148, 9.572, 23.52], [8.14, 2.574, 21.94], [8.103, 0.825, 23.893], [7.905, 3.794, 16.757], [6.884, 2.624, 18.199], [3.998, 2.368, 15.549], [10.924, 8.603, 15.381], [9.973, 5.942, 19.549], [10.412, 5.412, 15.26], [6.553, 7.319, 15.834], [4.27, 8.0, 16.934], [5.006, 9.473, 18.507], [2.266, 5.772, 10.698], [5.438, 0.672, 16.261], [9.088, 8.487, 15.722], [11.231, 4.052, 16.339], [4.495, 5.917, 18.088], [10.765, 2.113, 16.246], [8.169, 7.059, 16.618], [11.047, 6.945, 14.588], [6.341, 5.467, 14.253], [10.939, 4.432, 13.691], [10.055, 6.155, 17.018], [7.756, 0.074, 15.626]]}, "run_times": ["melt and quench of 2 cells with the learned potential PET-MAD, 64 runs (164 atoms): 2,207 to 5,026 s each on 4 vCPUs (AMD EPYC, Intel Xeon).", "r²SCAN relaxation, 128 runs (164 atoms): 118 to 1,129 s each on 16 vCPUs (AMD EPYC, Intel Xeon).", "HSE06 single point, 4 runs (164 atoms): 443 to 894 s each on 16 vCPUs (AMD EPYC, Intel Xeon)."]}